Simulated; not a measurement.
{"formula": "Hf3C2N", "space_group": "P-3m1", "property": "relaxed structure and formation energy", "method": {"name": "r²SCAN", "program": "dft", "known_error": "On alloys and other crystals with few anions or none in our tests, it missed measured formation enthalpies by 0.05 eV per atom and volumes by 1.5% on average. Its competing phases and elements may have used any of our builds. Put on one zero, their energies agreed within 0.13 meV per atom in nine of ten, but about one magnetic run in fifty ended in another state."}, "notes": ["A learned potential took the relaxation's first steps, and DFT finished it. No distortion of lower symmetry was looked for, except any that an order of spins or orbitals brings, so the crystal may be unstable against one.", "The values with spin–orbit coupling rest on a further run, with no atom moved. All the others leave it out.", "The hull is built from a list of measured and predicted phases of these elements, in the same method. Most of those were relaxed by a learned potential and then loosely by DFT, which in a few left the potential's cell as it was.", "In our tests the cohesive energies of 22 transition metals missed by 0.4 eV per atom on average, and a compound carries its elements' errors in proportion.", "The states at the Fermi level are averaged over about 0.1 eV.", "A label such as Hf1 counts that element's sites, in the structure's order.", "The formation energy is relative to hcp Hf, graphite and N₂ molecules."], "structure": {"cell": {"a": 3.258, "c": 7.98}, "sites": [["Hf", "1a", 0, 0, 0], ["Hf", "2d", "1/3", "2/3", 0.3286], ["C", "2d", "1/3", "2/3", 0.8281], ["N", "1b", 0, 0, 0.5]], "relaxed_in": "r²SCAN", "before_relaxation": {"source": "a calculated one, made by putting other elements into a structure from the Materials Project or the Crystallography Open Database and relaxing it with the learned potential PET-OMat", "space_group": "P-3m1", "cell": {"a": 3.263, "c": 7.984}, "sites": [["Hf", "1a", 0, 0, 0], ["Hf", "2d", "1/3", "2/3", 0.3294], ["C", "2d", "1/3", "2/3", 0.8282], ["N", "1b", 0, 0, 0.5]]}}, "values": {"formation_energy_eV_per_atom": -1.421, "energy_above_hull_meV_per_atom": 7, "cohesive_energy_eV_per_atom": 7.94, "band_gap_eV": 0.0, "states_at_fermi_level_per_eV_per_atom": 0.15, "unenhanced_sommerfeld_coefficient_mJ_per_K2_per_mol_of_atoms": 0.35, "density_g_per_cm3": 12.99, "volume_Å3_per_atom": 12.22, "magnetic_order": "none", "formation_energy_with_spin_orbit_eV_per_atom": -1.418, "band_gap_with_spin_orbit_eV": 0.0, "states_at_fermi_level_with_spin_orbit_per_eV_per_atom": 0.15, "dimensions_of_bonding": 3, "is_polar": false, "nearest_neighbours_Å": {"Hf–C": 2.26, "Hf–N": 2.33}, "neighbours": {"Hf1": "6 C at 2.33 Å and 12 Hf (6 at 3.23 and 6 at 3.26 Å) [HfC₆ octahedron]", "Hf2": "3 C at 2.26 Å, 3 N at 2.33 Å and 12 Hf (3 at 3.23, 6 at 3.26 and 3 at 3.32 Å) [HfC₃N₃ octahedron]", "C": "6 Hf (3 at 2.26 and 3 at 2.33 Å)", "N": "6 Hf at 2.33 Å"}, "lowest_mixture_of_other_formulas": [{"formula": "Hf8C5N3", "space_group": "R-3m", "share_of_atoms": 0.762, "formation_energy_eV_per_atom": -1.457, "structure_is_by_analogy": true}, {"formula": "Hf5C4N", "space_group": "Immm", "share_of_atoms": 0.238, "formation_energy_eV_per_atom": -1.302, "structure_is_from": "Alexandria"}], "energy_above_that_mixture_meV_per_atom": -1}, "notes_on_the_results": {"notes": ["Through its 6 C, Hf1 shares edges with 12 Hf, and corners with 6 Hf (Hf–C–Hf 178°). Through its 3 C and 3 N, Hf2 shares edges with 12 Hf, and corners with 6 Hf (Hf–C/N–Hf 178 to 180°).", "The crystal lies 7 meV per atom above another structure of this formula, one from Alexandria in space group Immm. That structure has a formation energy of −1.428 eV per atom and 12.2 Å³ per atom, and is listed with 6 atoms in its primitive cell. On its own mesh of k-points, that structure's gap is zero in r²SCAN.", "No lower state came from starting with parallel spins."]}, "run_times": {"relaxation_and_ground_state": ["The learned potential PET-MAD, first guess at the structure, which DFT may not use (6 atoms): 12 s on 4 vCPUs (Intel Xeon).", "r²SCAN single point, 5 runs (6 atoms): from 7 s (605 k-points, light settings) to 11 s (1,125 k-points) on 4 vCPUs (AMD EPYC), summing to 46 s.", "r²SCAN relaxation (6 atoms, 576 k-points, 5 steps): 10 s on 4 vCPUs (AMD EPYC).", "r²SCAN single point with band energies (6 atoms, 576 k-points, bands at 323 k-points): 15 s on 4 vCPUs (AMD EPYC).", "r²SCAN single point with density of states (6 atoms, 243 k-points, 1,944-point k-mesh for the density of states): 10 s on 4 vCPUs (AMD EPYC).", "r²SCAN+SOC single point with density of states (6 atoms, 243 k-points, 1,944-point k-mesh for the density of states): 10 s on 16 vCPUs (AMD EPYC).", "Together these used 8.9 vCPU-minutes."]}}